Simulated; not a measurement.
{"formula": "CaPdIn5", "space_group": "P4/mmm", "property": "optical response and colour of a metal", "method": {"name": "r²SCAN", "program": "dft", "known_error": "In our tests on 21 metals, its reflectance near 633 nm missed the measured one by 4 percentage points in the median, but by 19 to 28 in copper, TiN and AuAl₂, and in an earlier test by 38 in VN."}, "notes": ["The spectrum is that of independent particles, without local fields or spin–orbit coupling. The free electrons' damping isn't calculated, but taken as 0.1 eV. The transitions between bands are smeared by 0.1 eV, and their lifetimes, which would smooth peaks and dips, are left out.", "A reflectance is a flat surface's at normal incidence, and the colour is that of its mirror reflection in daylight. They and ε are means over polarisations. The film is free-standing and has that mean ε, and the sunlight is AM1.5G. The sphere is far smaller than the wavelength, and a value for a range is a mean over photon energy. The dip is the lowest clear local minimum from 390 to 750 nm, and its place is only rough.", "The lowest plasmon is taken as the first energy at which ε₁ rises through zero with an ε₂ under 2, or under 5 if that zero is sharp. The strongest peak of energy loss can lie far higher. Over 8 eV ε₁ often grazes zero, so the plasmon can be many eV wide, and another zero could have counted. Its energy hasn't been tested against measurement."], "values": {"unscreened_plasma_energy_of_free_electrons_eV": 5.79, "least_unscreened_plasma_energy_over_polarisations_eV": 5.11, "polarisation_of_plasmon_and_onset": "across c", "lowest_plasmon_eV": 11.6, "interband_onset_eV": null, "reflectance_percent": {"450 nm": 65, "550 nm": 75, "633 nm": 74, "650 nm": 74}, "permittivity_at_633_nm": {"ε1": -20, "ε2": 24}, "dip_in_reflectance": {"wavelength_nm": 460, "reflectance_percent": 65}, "interband_ε2": {"0.5 eV": 70, "0.75 eV": 56, "1 eV": 52, "1.25 eV": 40, "1.5 eV": 37, "2 eV": 22, "3 eV": 10, "5 eV": 4.6}, "plasmonic_quality_−ε1/ε2_at_633_nm": 0.83, "colour_CIELAB": {"L*": 89, "a*": 0, "b*": 6, "C*": 6}, "sunlight_absorbed_by_an_opaque_piece_percent": 27, "daylight_through_a_10_nm_film_percent": 22, "width_of_hyperbolic_range_eV": 0.0, "absorption_of_a_small_sphere_in_water_um2_per_um3": {"400 to 700 nm": 14, "700 to 1350 nm": 3.1}, "mean_interband_ε2_from_800_to_2500_nm": 50}, "structure": {"cell": {"a": 4.707, "c": 7.51}, "sites": [["Ca", "1a", 0, 0, 0], ["Pd", "1b", 0, 0, 0.5], ["In", "1c", 0.5, 0.5, 0], ["In", "4i", 0, 0.5, 0.2983]], "relaxed_in": "r²SCAN", "starting_structure": "a calculated one from the Alexandria database"}, "ground_state": {"method": "r²SCAN", "program": "dft", "energy_above_hull_meV_per_atom": 13, "magnetic_order": "none"}, "notes_on_the_results": {"notes": ["The free electrons' plasma energy is 5.79 eV (6.1 across c and 5.1 along c). The plasmon is given for light polarised across c, where the crystal conducts best. With the transitions between bands, the lowest plasmon lies at 11.60 eV, where that polarisation's ε₁ rises through zero and ε₂, with the free electrons' part, is 0.41.", "For light polarised across c, the ε₂ of the transitions between bands is already over 1 at 0.3 eV, the lowest energy that is looked at, so no onset is given. A clear window, in which it stays under 1 just above the plasmon, is looked for only where the plasmon lies under 5 eV.", "The absorption of a small sphere of it in water has no strong, clear peak between 0.5 and 5 eV, but rises to 117 μm² per μm³ by 5 eV. The sphere's plasmon needs ε₁ near −3.5 and a small ε₂.", "From 0.83 eV to 0.94 eV, ε₁ is negative for one polarisation and positive for another. But to count as hyperbolic it has to be larger in size than ε₂ in both, and no such range is 0.05 eV wide. Within that stretch it comes nearest at 0.88 eV, where ε is −40 + 55i across c and 2.0 + 68i along c."]}, "run_times": {"this_property": ["r²SCAN single point with independent-particle optics (7 atoms, 384 k-points, 57 empty bands, k·p interpolation between the k-points): 5.7 min on 4 vCPUs (AMD EPYC)."]}}